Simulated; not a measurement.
{"material": "Hf₂Ga₃ on SiGe(001)", "family": "metallic compounds on silicon and germanium", "design": {"semiconductor": "SiGe", "face": "(001)", "contact": "Hf2Ga3"}, "name": "Hf₂Ga₃ on SiGe(001)", "semiconductor": "SiGe", "semiconductor_face": "(001)", "contact": "Hf2Ga3", "contact_structure": "relaxed from COD 1522706", "contact_space_group": "Fdd2", "spin": "none, so any magnetic order is left out", "terminating_element": null, "segregated_element": null, "method": "Periodic cells of alternating semiconductor and contact, each with two interfaces and its own orientation of the contact, which takes the strain. The learned potential PET-MAD chose each cell's endings and arrangement. Our DFT code then relaxed all but the semiconductor's middle in r²SCAN (PAW, 480 eV). A barrier joins r²SCAN's Fermi level to the bulk's HSE06 band edges through the electrostatic potential in that middle, with spin–orbit coupling in the valence edge. It and the interface energy are means of the cell's two interfaces. The interface energy is against the bulk semiconductor and the strained contact, whose strain energy is the learned potential's, at the chemical potentials given, which are in the middle of any range that is left free, and against the pure element for any added atoms. That with no reservoir has each cell at the potentials that favour it least, of those that the two crystals allow. A relaxation has settled once its forces are under 0.12 eV/Å and the next step promises under 0.03 eV, or once they are under 0.35 eV/Å and two steps have gained under 0.03 eV.", "check_against_measurements": {"summary": "This method failed its comparison with measurements on such contacts. Against published barriers of 12 compound contacts on Si and Ge, half of them sputtered nitrides and most with one reading, it was 0.30 eV off (root mean square). The difference between two contacts was 0.36 eV off, which is worse than the 0.26 eV of predicting none, and had the right sign in only 7 of 18 pairs that differ by 0.2 eV or more. Three of the nitrides, including the worst miss, had an amorphous layer at the interface, which the calculation lacks, but it fails without them too. SiGe and interface energies are unchecked. So these values are this method's, and aren't known to be a real contact's.", "properties": {}}, "notes": ["every interface is clean and at 0 K; the search lets the outer 3 to 4 Å of each crystal mix, which for a reactive metal can take up most or all of the contact, as that may be only 11 Å thick", "the search is short and can miss the lowest arrangement, and the barriers have no image lowering or band bending", "the k-mesh is shifted to leave out the zone's centre, so states at a band's very edge aren't sampled; a negative barrier means that the Fermi level lies in the band, and its size is rough", "VASP supplied the band edges' small steps from the k-mesh to the true extrema, and the spin–orbit shift", "SiGe is an ordered crystal, which stands for the alloy with equal parts"], "caution": "Some of these results are doubtful; see the notes after them.", "electron_barrier_eV": 0.57, "hole_barrier_eV": 0.46, "hse06_band_gap_eV": 1.03, "interface_energy_J_per_m2": 0.82, "interface_energy_with_no_reservoir_J_per_m2": 1.34, "values_are": "means over the cells", "cells_without_a_result": 0, "barrier_standard_error_eV": 0.11, "barrier_standard_error_is": "from the difference between a cell's two interfaces", "chemical_potentials_against_the_elements_eV": {"Si": 0.01, "Ge": 0.01, "Hf": -0.7, "Ga": -0.46}, "cells": [{"contact_face": "(111)", "contact_strains_percent": [2.4, -3.9], "area_angstrom2": 76.9, "formula": "Ga37Ge40Hf32Si46", "electron_barrier_eV": 0.56, "hole_barrier_eV": 0.47, "interface_energy_J_per_m2": 0.74, "rough_electron_barriers_at_the_semiconductors_upper_and_lower_faces_from_the_field_in_its_middle_eV": [0.34, 0.78], "depth_of_the_deepest_atom_whose_bonding_differs_from_the_bulks_angstrom": 4.3, "k_mesh": [6, 2, 1], "largest_force_eV_per_angstrom": 0.099, "relaxation_settled": true, "thickest_mixed_layer_angstrom": 1.0, "contact_atoms": 69, "contact_atoms_over_3.6_angstrom_from_the_semiconductors": 45, "structure_from_the_learned_potential": {"lattice_angstrom": [[-3.921, 3.921, 0.0], [-11.762, -7.841, 0.0], [0.29, -2.56, 39.054]], "species": ["Ga", "Ga", "Hf", "Hf", "Ga", "Ga", "Ga", "Ga", "Hf", "Hf", "Si", "Ga", "Hf", "Hf", "Hf", "Hf", "Si", "Si", "Si", "Si", "Si", "Ge", "Ge", "Ge", "Ge", "Ge", "Si", "Si", "Si", "Si", "Si", "Ge", "Ge", "Ge", "Ge", "Ge", "Si", "Si", "Si", "Si", "Si", "Ge", "Ge", "Ge", "Ge", "Ge", "Si", "Si", "Si", "Si", "Si", "Ge", "Ge", "Ge", "Ge", "Ge", "Si", "Si", "Si", "Si", "Si", "Ge", "Ge", "Ge", "Ge", "Ge", "Si", "Si", "Si", "Si", "Si", "Ge", "Ge", "Ge", "Ge", "Ge", "Si", "Si", "Si", "Si", "Si", "Ge", "Ge", "Ge", "Ge", "Ge", "Si", "Si", "Si", "Si", "Si", "Ge", "Ge", "Ge", "Ge", "Ge", "Hf", "Si", "Hf", "Si", "Si", "Si", "Si", "Hf", "Hf", "Ga", "Hf", "Hf", "Ga", "Ga", "Ga", "Hf", "Hf", "Ga", "Ga", "Ga", "Ga", "Hf", "Hf", "Ga", "Ga", "Ga", "Ga", "Hf", "Hf", "Ga", "Ga", "Hf", "Hf", "Ga", "Ga", "Hf", "Hf", "Ga", "Ga", "Ga", "Ga", "Hf", "Hf", "Ga", "Ga", "Ga", "Ga", "Hf", "Hf", "Ga", "Ga", "Hf", "Hf", "Ga", "Ga", "Hf", "Hf", "Ga", "Ga"], "cartesian_positions_angstrom": [[-11.473, -6.585, -15.636], [-5.566, -2.728, -15.597], [-12.892, -4.066, -15.397], [-6.98, -0.208, -15.343], [-4.272, 0.248, -15.32], [-10.146, -3.699, -15.219], [-6.085, 2.472, -15.191], [-11.966, -1.414, -15.123], [-1.953, 1.026, -13.877], [-7.763, -2.829, -13.714], [-15.08, -4.428, -13.63], [-9.29, -0.428, -13.365], [-4.354, -1.712, -13.258], [-10.597, -5.726, -13.058], [-5.022, 1.507, -12.867], [-11.082, -2.46, -12.768], [-12.95, -4.311, -12.614], [-6.84, -0.453, -12.571], [-8.695, -4.196, -11.72], [-3.064, 0.029, -11.614], [-0.582, 0.129, -11.555], [-7.804, -2.051, -10.666], [-3.848, -2.108, -10.58], [-11.693, -5.666, -10.423], [-3.967, 1.978, -10.291], [-11.839, -2.099, -10.259], [-5.859, -1.998, -9.165], [-9.737, -1.889, -9.123], [-13.687, -5.795, -9.036], [-5.953, 1.89, -8.992], [-9.837, -5.89, -8.901], [-5.845, -3.891, -7.678], [-1.986, 0.01, -7.674], [-5.906, -0.086, -7.655], [-9.762, -3.848, -7.656], [-13.737, -3.918, -7.538], [-11.724, -3.906, -6.237], [-7.81, -3.913, -6.261], [-7.844, -0.005, -6.242], [-3.938, -0.002, -6.262], [-11.807, -7.85, -6.23], [-11.762, -1.96, -4.852], [-7.841, -1.96, -4.852], [-3.921, -1.96, -4.852], [-3.921, 1.96, -4.852], [-11.762, -5.881, -4.852], [-9.802, -5.881, -3.465], [-9.802, -1.96, -3.465], [-5.881, -1.96, -3.465], [-5.881, 1.96, -3.465], [-13.722, -5.881, -3.465], [-9.802, -3.921, -2.079], [-5.881, -3.921, -2.079], [-5.881, 0.0, -2.079], [-1.96, 0.0, -2.079], [-13.722, -3.921, -2.079], [-11.762, -3.921, -0.693], [-7.841, -3.921, -0.693], [-7.841, 0.0, -0.693], [-3.921, 0.0, -0.693], [-11.762, -7.841, -0.693], [-11.762, -1.96, 0.693], [-7.841, -1.96, 0.693], [-3.921, -1.96, 0.693], [-3.921, 1.96, 0.693], [-11.762, -5.881, 0.693], [-9.802, -5.881, 2.079], [-9.802, -1.96, 2.079], [-5.881, -1.96, 2.079], [-5.881, 1.96, 2.079], [-13.722, -5.881, 2.079], [-9.802, -3.921, 3.465], [-5.881, -3.921, 3.465], [-5.881, 0.0, 3.465], [-1.96, 0.0, 3.465], [-13.722, -3.921, 3.465], [-11.762, -3.921, 4.852], [-7.841, -3.921, 4.852], [-7.841, 0.0, 4.852], [-3.921, 0.0, 4.852], [-11.762, -7.841, 4.852], [-11.83, -1.978, 6.264], [-7.93, -1.985, 6.272], [-3.841, -1.932, 6.18], [-3.862, 1.988, 6.243], [-11.676, -5.905, 6.261], [-5.849, -1.895, 7.483], [-13.634, -5.873, 7.598], [-9.929, -2.306, 7.704], [-5.83, 2.024, 7.663], [-9.79, -5.907, 7.854], [-9.8, -0.104, 8.583], [-6.106, 0.041, 8.964], [-13.239, -4.023, 9.088], [-2.064, 0.063, 9.065], [-9.919, -4.217, 9.626], [-4.23, -2.187, 9.807], [-4.147, 0.814, 10.109], [-11.286, -1.76, 10.256], [-8.647, -0.985, 10.604], [-6.698, -2.962, 10.647], [-12.238, -6.998, 10.699], [-3.018, 2.887, 10.732], [-12.203, -4.513, 11.698], [-6.237, -0.475, 11.719], [-9.738, -5.918, 11.944], [-8.81, -3.231, 12.164], [-2.741, 0.654, 12.356], [-3.804, -1.847, 12.38], [-5.221, 1.911, 12.686], [-11.217, -2.144, 12.979], [-9.436, 0.041, 12.958], [-15.285, -3.865, 13.121], [-7.067, -1.834, 14.002], [-12.963, -5.746, 14.139], [-7.063, 0.722, 14.474], [-12.978, -3.206, 14.485], [-10.484, -4.673, 14.633], [-4.612, -0.76, 14.788], [-7.78, -4.15, 14.822], [-1.881, -0.289, 14.898], [-9.539, -2.026, 14.933], [-3.707, 1.857, 14.97], [-11.288, -7.407, 16.306], [-5.455, -3.481, 16.296], [-12.703, -4.878, 16.613], [-6.856, -0.972, 16.61], [-11.704, -2.276, 16.806], [-5.849, 1.621, 16.833], [-4.389, -1.199, 17.486], [-10.248, -5.088, 17.391], [-2.622, 0.947, 17.456], [-8.514, -2.979, 17.427], [-4.161, 2.989, 18.571], [-10.036, -0.945, 18.575], [-12.071, -6.19, 18.955], [-6.244, -2.302, 18.957], [-7.62, 0.22, 19.168], [-13.491, -3.701, 19.156], [-10.767, -3.253, 19.336], [-4.89, 0.686, 19.339], [-2.739, -1.059, 19.444], [-8.628, -4.993, 19.431], [-2.551, 1.423, 20.76], [-8.451, -2.545, 20.792], [-0.044, 0.009, 21.085], [-5.931, -3.938, 21.097], [-10.781, -5.253, 21.302], [-4.934, -1.343, 21.257], [-7.391, -0.242, 21.875], [-13.246, -4.134, 21.875], [-5.629, 1.896, 21.879], [-11.519, -2.016, 21.917], [-3.238, 0.013, 22.978], [-9.107, -3.918, 23.111]]}, "structure_relaxed_in_r2scan": {"lattice_angstrom": [[-3.921, 3.921, 0.0], [-11.762, -7.841, 0.0], [0.261, -2.562, 39.089]], "species": ["Ga", "Ga", "Hf", "Hf", "Ga", "Ga", "Ga", "Ga", "Hf", "Hf", "Si", "Ga", "Hf", "Hf", "Hf", "Hf", "Si", "Si", "Si", "Si", "Si", "Ge", "Ge", "Ge", "Ge", "Ge", "Si", "Si", "Si", "Si", "Si", "Ge", "Ge", "Ge", "Ge", "Ge", "Si", "Si", "Si", "Si", "Si", "Ge", "Ge", "Ge", "Ge", "Ge", "Si", "Si", "Si", "Si", "Si", "Ge", "Ge", "Ge", "Ge", "Ge", "Si", "Si", "Si", "Si", "Si", "Ge", "Ge", "Ge", "Ge", "Ge", "Si", "Si", "Si", "Si", "Si", "Ge", "Ge", "Ge", "Ge", "Ge", "Si", "Si", "Si", "Si", "Si", "Ge", "Ge", "Ge", "Ge", "Ge", "Si", "Si", "Si", "Si", "Si", "Ge", "Ge", "Ge", "Ge", "Ge", "Hf", "Si", "Hf", "Si", "Si", "Si", "Si", "Hf", "Hf", "Ga", "Hf", "Hf", "Ga", "Ga", "Ga", "Hf", "Hf", "Ga", "Ga", "Ga", "Ga", "Hf", "Hf", "Ga", "Ga", "Ga", "Ga", "Hf", "Hf", "Ga", "Ga", "Hf", "Hf", "Ga", "Ga", "Hf", "Hf", "Ga", "Ga", "Ga", "Ga", "Hf", "Hf", "Ga", "Ga", "Ga", "Ga", "Hf", "Hf", "Ga", "Ga", "Hf", "Hf", "Ga", "Ga", "Hf", "Hf", "Ga", "Ga"], "cartesian_positions_angstrom": [[-11.491, -6.551, -15.654], [-5.609, -2.696, -15.596], [-12.922, -4.065, -15.428], [-7.044, -0.193, -15.323], [-4.303, 0.222, -15.323], [-10.159, -3.729, -15.203], [-6.105, 2.473, -15.193], [-11.961, -1.434, -15.096], [-2.001, 1.042, -13.862], [-7.815, -2.835, -13.683], [-15.088, -4.432, -13.659], [-9.334, -0.449, -13.373], [-4.402, -1.728, -13.25], [-10.629, -5.729, -13.069], [-5.039, 1.481, -12.845], [-11.086, -2.504, -12.708], [-12.972, -4.342, -12.618], [-6.902, -0.474, -12.558], [-8.722, -4.25, -11.667], [-3.084, 0.012, -11.598], [-0.635, 0.108, -11.593], [-7.813, -2.075, -10.687], [-3.847, -2.098, -10.557], [-11.647, -5.72, -10.438], [-3.937, 1.989, -10.299], [-11.81, -2.13, -10.21], [-5.866, -1.993, -9.146], [-9.719, -1.88, -9.084], [-13.656, -5.794, -9.045], [-5.935, 1.9, -8.994], [-9.808, -5.885, -8.873], [-5.83, -3.886, -7.654], [-1.975, 0.016, -7.674], [-5.896, -0.07, -7.652], [-9.757, -3.846, -7.633], [-13.727, -3.925, -7.534], [-11.723, -3.907, -6.228], [-7.805, -3.914, -6.251], [-7.83, 0.002, -6.236], [-3.926, -0.001, -6.259], [-11.798, -7.852, -6.228], [-11.762, -1.96, -4.852], [-7.841, -1.96, -4.852], [-3.921, -1.96, -4.852], [-3.921, 1.96, -4.852], [-11.762, -5.881, -4.852], [-9.802, -5.881, -3.465], [-9.802, -1.96, -3.465], [-5.881, -1.96, -3.465], [-5.881, 1.96, -3.465], [-13.722, -5.881, -3.465], [-9.802, -3.921, -2.079], [-5.881, -3.921, -2.079], [-5.881, 0.0, -2.079], [-1.96, 0.0, -2.079], [-13.722, -3.921, -2.079], [-11.762, -3.921, -0.693], [-7.841, -3.921, -0.693], [-7.841, 0.0, -0.693], [-3.921, 0.0, -0.693], [-11.762, -7.841, -0.693], [-11.762, -1.96, 0.693], [-7.841, -1.96, 0.693], [-3.921, -1.96, 0.693], [-3.921, 1.96, 0.693], [-11.762, -5.881, 0.693], [-9.802, -5.881, 2.079], [-9.802, -1.96, 2.079], [-5.881, -1.96, 2.079], [-5.881, 1.96, 2.079], [-13.722, -5.881, 2.079], [-9.802, -3.921, 3.465], [-5.881, -3.921, 3.465], [-5.881, 0.0, 3.465], [-1.96, 0.0, 3.465], [-13.722, -3.921, 3.465], [-11.762, -3.921, 4.852], [-7.841, -3.921, 4.852], [-7.841, 0.0, 4.852], [-3.921, 0.0, 4.852], [-11.762, -7.841, 4.852], [-11.848, -1.97, 6.257], [-7.924, -1.986, 6.281], [-3.84, -1.932, 6.176], [-3.864, 1.981, 6.234], [-11.702, -5.905, 6.258], [-5.827, -1.87, 7.472], [-13.658, -5.867, 7.603], [-9.94, -2.301, 7.665], [-5.829, 2.003, 7.632], [-9.817, -5.908, 7.841], [-9.721, -0.098, 8.57], [-6.098, 0.04, 9.011], [-13.237, -4.012, 9.085], [-2.053, 0.036, 9.052], [-9.86, -4.227, 9.67], [-4.208, -2.137, 9.793], [-4.129, 0.824, 10.109], [-11.232, -1.778, 10.223], [-8.638, -0.926, 10.64], [-6.626, -3.029, 10.663], [-12.25, -6.994, 10.691], [-2.989, 2.897, 10.732], [-12.153, -4.514, 11.67], [-6.161, -0.536, 11.727], [-9.692, -5.934, 11.928], [-8.779, -3.235, 12.148], [-2.738, 0.67, 12.364], [-3.735, -1.857, 12.374], [-5.18, 1.913, 12.671], [-11.19, -2.138, 12.96], [-9.395, 0.068, 12.964], [-15.252, -3.858, 13.099], [-7.066, -1.822, 14.025], [-12.954, -5.74, 14.143], [-7.021, 0.756, 14.467], [-12.939, -3.196, 14.476], [-10.458, -4.693, 14.621], [-4.599, -0.741, 14.76], [-7.759, -4.16, 14.812], [-1.874, -0.295, 14.898], [-9.513, -2.043, 14.922], [-3.686, 1.862, 14.972], [-11.287, -7.4, 16.304], [-5.431, -3.492, 16.283], [-12.705, -4.886, 16.615], [-6.849, -0.983, 16.611], [-11.697, -2.279, 16.809], [-5.86, 1.623, 16.838], [-4.396, -1.173, 17.473], [-10.239, -5.082, 17.384], [-2.624, 0.968, 17.483], [-8.512, -2.974, 17.432], [-4.18, 3.006, 18.582], [-10.044, -0.941, 18.571], [-12.067, -6.154, 18.972], [-6.248, -2.288, 18.969], [-7.629, 0.22, 19.181], [-13.508, -3.687, 19.173], [-10.779, -3.276, 19.337], [-4.897, 0.676, 19.346], [-2.752, -1.057, 19.466], [-8.622, -4.976, 19.452], [-2.575, 1.424, 20.781], [-8.482, -2.537, 20.817], [-0.084, 0.002, 21.094], [-5.983, -3.952, 21.103], [-10.814, -5.276, 21.347], [-4.988, -1.351, 21.287], [-7.436, -0.231, 21.881], [-13.276, -4.126, 21.892], [-5.672, 1.883, 21.899], [-11.546, -2.035, 21.946], [-3.314, 0.015, 22.986], [-9.17, -3.923, 23.113]]}}, {"contact_face": "(110)", "contact_strains_percent": [1.8, 0.6], "area_angstrom2": 92.2, "formula": "Ga38Ge54Hf34Si54", "electron_barrier_eV": 0.66, "hole_barrier_eV": 0.37, "interface_energy_J_per_m2": 0.86, "rough_electron_barriers_at_the_semiconductors_upper_and_lower_faces_from_the_field_in_its_middle_eV": [0.95, 0.37], "depth_of_the_deepest_atom_whose_bonding_differs_from_the_bulks_angstrom": 3.9, "k_mesh": [6, 2, 1], "largest_force_eV_per_angstrom": 0.045, "relaxation_settled": true, "thickest_mixed_layer_angstrom": 2.0, "contact_atoms": 72, "contact_atoms_over_3.6_angstrom_from_the_semiconductors": 44, "structure_from_the_learned_potential": {"lattice_angstrom": [[3.921, 3.921, 0.0], [-11.762, 11.762, 0.0], [3.568, -1.316, 38.891]], "species": ["Ga", "Ga", "Ga", "Ga", "Ga", "Ga", "Ga", "Ga", "Hf", "Hf", "Ga", "Ga", "Hf", "Hf", "Hf", "Hf", "Ga", "Ge", "Hf", "Hf", "Ge", "Ge", "Ge", "Ge", "Ge", "Hf", "Si", "Si", "Si", "Si", "Si", "Si", "Ge", "Ge", "Ge", "Ge", "Ge", "Ge", "Si", "Si", "Si", "Si", "Si", "Si", "Ge", "Ge", "Ge", "Ge", "Ge", "Ge", "Si", "Si", "Si", "Si", "Si", "Si", "Ge", "Ge", "Ge", "Ge", "Ge", "Ge", "Si", "Si", "Si", "Si", "Si", "Si", "Ge", "Ge", "Ge", "Ge", "Ge", "Ge", "Si", "Si", "Si", "Si", "Si", "Si", "Ge", "Ge", "Ge", "Ge", "Ge", "Ge", "Si", "Si", "Si", "Si", "Si", "Si", "Ge", "Ge", "Ge", "Ge", "Ge", "Ge", "Si", "Si", "Si", "Si", "Si", "Si", "Ge", "Ge", "Ge", "Ge", "Ge", "Ge", "Si", "Si", "Si", "Si", "Si", "Si", "Ge", "Ge", "Ge", "Ge", "Ge", "Ge", "Hf", "Si", "Si", "Si", "Si", "Si", "Hf", "Hf", "Si", "Ga", "Hf", "Hf", "Hf", "Hf", "Ga", "Ga", "Hf", "Hf", "Ga", "Ga", "Ga", "Ga", "Ga", "Ga", "Ga", "Ga", "Hf", "Hf", "Ga", "Ga", "Hf", "Hf", "Hf", "Hf", "Ga", "Ga", "Hf", "Hf", "Ga", "Ga", "Ga", "Ga", "Ga", "Ga", "Ga", "Ga", "Hf", "Hf", "Ga", "Ga", "Hf", "Hf", "Hf", "Hf", "Ga", "Ga", "Hf", "Hf"], "cartesian_positions_angstrom": [[-4.264, 6.371, -17.451], [-10.063, 12.141, -17.293], [-0.625, 7.548, -17.17], [-0.52, 1.7, -17.079], [-6.6, 13.327, -17.052], [-6.523, 7.627, -16.987], [-7.857, 9.883, -16.764], [-1.827, 3.933, -16.803], [0.761, 5.179, -16.206], [-5.189, 11.042, -16.108], [1.689, 2.432, -15.418], [-4.402, 8.32, -15.354], [-2.334, 6.29, -15.372], [-1.796, 9.55, -15.181], [-8.174, 12.161, -14.98], [-11.591, 11.697, -14.859], [-3.64, 3.682, -14.766], [-9.676, 9.736, -14.562], [-0.849, 3.017, -14.368], [-7.034, 8.978, -14.285], [1.612, 4.627, -13.629], [-5.688, 11.304, -13.362], [-5.568, 7.11, -12.998], [-2.19, 4.889, -12.952], [-1.995, 7.772, -12.937], [-9.811, 13.644, -12.696], [-7.901, 11.724, -12.195], [3.903, 3.947, -12.157], [-0.013, 3.998, -11.901], [-7.746, 7.791, -11.842], [-3.957, 4.05, -11.585], [-3.885, 7.77, -11.513], [-7.811, 13.7, -10.621], [-7.877, 9.852, -10.582], [0.017, 1.938, -10.525], [0.06, 5.904, -10.386], [-3.939, 9.827, -10.336], [-3.947, 5.888, -10.094], [-5.903, 13.732, -9.155], [-9.752, 13.685, -9.128], [-5.968, 9.853, -9.067], [-1.891, 1.938, -9.044], [-1.885, 5.865, -8.922], [-2.035, 9.828, -8.866], [-9.804, 11.742, -7.704], [-5.921, 11.806, -7.681], [2.007, 3.874, -7.685], [-1.902, 3.878, -7.601], [-5.935, 7.918, -7.6], [-1.961, 7.834, -7.548], [-7.895, 7.859, -6.242], [-7.862, 11.767, -6.266], [0.031, 7.839, -6.225], [-3.954, 7.845, -6.223], [0.021, -0.006, -6.265], [0.057, 3.91, -6.243], [-7.841, 9.802, -4.852], [-7.841, 13.722, -4.852], [-3.921, 5.881, -4.852], [-3.921, 9.802, -4.852], [0.0, 1.96, -4.852], [0.0, 5.881, -4.852], [-5.881, 5.881, -3.465], [-5.881, 9.802, -3.465], [1.96, 5.881, -3.465], [-1.96, 5.881, -3.465], [-9.802, 9.802, -3.465], [1.96, 1.96, -3.465], [-5.881, 7.841, -2.079], [-5.881, 11.762, -2.079], [-1.96, 3.921, -2.079], [-1.96, 7.841, -2.079], [-9.802, 11.762, -2.079], [1.96, 3.921, -2.079], [0.0, 7.841, -0.693], [-3.921, 7.841, -0.693], [0.0, 0.0, -0.693], [0.0, 3.921, -0.693], [-3.921, 11.762, -0.693], [-7.841, 11.762, -0.693], [-3.921, 5.881, 0.693], [-3.921, 9.802, 0.693], [0.0, 1.96, 0.693], [0.0, 5.881, 0.693], [-7.841, 9.802, 0.693], [-7.841, 13.722, 0.693], [1.96, 5.881, 2.079], [-1.96, 5.881, 2.079], [-9.802, 9.802, 2.079], [1.96, 1.96, 2.079], [-5.881, 5.881, 2.079], [-5.881, 9.802, 2.079], [-1.96, 3.921, 3.465], [-1.96, 7.841, 3.465], [-9.802, 11.762, 3.465], [1.96, 3.921, 3.465], [-5.881, 7.841, 3.465], [-5.881, 11.762, 3.465], [0.0, 0.0, 4.852], [0.0, 3.921, 4.852], [-3.921, 11.762, 4.852], [-7.841, 11.762, 4.852], [0.0, 7.841, 4.852], [-3.921, 7.841, 4.852], [0.155, 1.955, 6.199], [0.015, 5.902, 6.256], [-7.806, 9.795, 6.189], [-7.874, 13.682, 6.293], [-3.955, 5.883, 6.276], [-3.962, 9.826, 6.266], [-1.805, 1.981, 7.484], [-9.742, 9.907, 7.535], [-1.969, 5.955, 7.661], [-5.939, 6.011, 7.698], [-5.943, 9.696, 7.671], [-9.805, 13.446, 7.882], [-2.506, 7.949, 8.904], [2.316, 3.975, 8.876], [-1.592, 3.919, 8.902], [-5.862, 11.785, 8.852], [-8.021, 12.423, 9.753], [-5.814, 7.89, 9.326], [-6.646, 15.082, 9.697], [0.637, 7.04, 10.311], [0.378, 4.606, 10.291], [-4.153, 11.067, 10.398], [-1.117, 8.613, 10.796], [-0.378, 1.079, 10.881], [-9.669, 13.999, 11.203], [-3.746, 8.101, 11.315], [-8.71, 11.017, 11.66], [-2.867, 5.429, 11.745], [-6.795, 9.025, 12.015], [-6.196, 12.544, 12.04], [-1.029, 3.289, 12.137], [-0.432, 6.56, 12.588], [1.715, 4.615, 12.713], [-4.217, 10.483, 12.703], [-7.272, 15.501, 13.079], [-1.548, 9.677, 13.238], [-8.594, 12.931, 13.66], [-2.861, 7.127, 13.871], [-8.976, 10.23, 14.105], [0.83, 2.396, 14.109], [-5.076, 8.357, 14.165], [-3.111, 4.481, 14.204], [-6.3, 10.671, 14.364], [-0.397, 4.642, 14.575], [2.133, 6.01, 15.133], [-3.726, 11.886, 15.104], [2.993, 3.289, 15.49], [-2.926, 9.195, 15.616], [-6.797, 12.995, 15.903], [-0.94, 7.112, 15.946], [-4.276, 6.535, 16.242], [-10.106, 12.371, 16.12], [-2.184, 4.53, 16.59], [-8.05, 10.425, 16.523], [0.555, 3.674, 17.0], [-5.386, 9.623, 16.995], [3.171, 5.05, 17.595], [-2.739, 10.983, 17.643], [0.878, 6.282, 17.956], [-4.996, 12.195, 17.955], [-3.068, 8.294, 18.01], [-8.862, 14.092, 17.911], [-6.185, 14.454, 18.3], [-0.349, 8.557, 18.344], [-1.724, 5.953, 18.958], [-7.538, 11.797, 18.988], [-0.894, 3.242, 19.362], [-6.78, 9.113, 19.45], [-10.629, 12.926, 19.724], [-4.801, 7.033, 19.787], [-4.208, 10.374, 19.988], [1.69, 4.472, 19.976], [-2.143, 8.386, 20.397], [-7.986, 14.277, 20.312], [0.581, 7.603, 20.853], [-5.322, 13.455, 20.899]]}, "structure_relaxed_in_r2scan": {"lattice_angstrom": [[3.921, 3.921, 0.0], [-11.762, 11.762, 0.0], [3.556, -1.307, 38.77]], "species": ["Ga", "Ga", "Ga", "Ga", "Ga", "Ga", "Ga", "Ga", "Hf", "Hf", "Ga", "Ga", "Hf", "Hf", "Hf", "Hf", "Ga", "Ge", "Hf", "Hf", "Ge", "Ge", "Ge", "Ge", "Ge", "Hf", "Si", "Si", "Si", "Si", "Si", "Si", "Ge", "Ge", "Ge", "Ge", "Ge", "Ge", "Si", "Si", "Si", "Si", "Si", "Si", "Ge", "Ge", "Ge", "Ge", "Ge", "Ge", "Si", "Si", "Si", "Si", "Si", "Si", "Ge", "Ge", "Ge", "Ge", "Ge", "Ge", "Si", "Si", "Si", "Si", "Si", "Si", "Ge", "Ge", "Ge", "Ge", "Ge", "Ge", "Si", "Si", "Si", "Si", "Si", "Si", "Ge", "Ge", "Ge", "Ge", "Ge", "Ge", "Si", "Si", "Si", "Si", "Si", "Si", "Ge", "Ge", "Ge", "Ge", "Ge", "Ge", "Si", "Si", "Si", "Si", "Si", "Si", "Ge", "Ge", "Ge", "Ge", "Ge", "Ge", "Si", "Si", "Si", "Si", "Si", "Si", "Ge", "Ge", "Ge", "Ge", "Ge", "Ge", "Hf", "Si", "Si", "Si", "Si", "Si", "Hf", "Hf", "Si", "Ga", "Hf", "Hf", "Hf", "Hf", "Ga", "Ga", "Hf", "Hf", "Ga", "Ga", "Ga", "Ga", "Ga", "Ga", "Ga", "Ga", "Hf", "Hf", "Ga", "Ga", "Hf", "Hf", "Hf", "Hf", "Ga", "Ga", "Hf", "Hf", "Ga", "Ga", "Ga", "Ga", "Ga", "Ga", "Ga", "Ga", "Hf", "Hf", "Ga", "Ga", "Hf", "Hf", "Hf", "Hf", "Ga", "Ga", "Hf", "Hf"], "cartesian_positions_angstrom": [[-4.268, 6.338, -17.415], [-10.024, 12.105, -17.227], [-0.534, 7.553, -17.162], [-0.452, 1.722, -17.03], [-6.613, 13.348, -16.99], [-6.549, 7.591, -17.003], [-7.871, 9.865, -16.753], [-1.789, 3.94, -16.752], [0.838, 5.169, -16.13], [-5.209, 11.057, -16.094], [1.675, 2.411, -15.376], [-4.449, 8.33, -15.396], [-2.308, 6.338, -15.415], [-1.832, 9.524, -15.178], [-8.163, 12.131, -14.893], [-11.539, 11.665, -14.811], [-3.607, 3.631, -14.758], [-9.622, 9.704, -14.528], [-0.888, 2.968, -14.294], [-6.987, 8.954, -14.282], [1.661, 4.463, -13.557], [-5.733, 11.32, -13.35], [-5.631, 7.021, -12.96], [-2.275, 4.935, -13.006], [-2.031, 7.72, -12.951], [-9.812, 13.586, -12.617], [-7.849, 11.759, -12.098], [3.895, 3.927, -12.123], [-0.07, 3.983, -11.881], [-7.777, 7.779, -11.835], [-3.994, 4.053, -11.591], [-3.931, 7.772, -11.526], [-7.817, 13.737, -10.551], [-7.852, 9.852, -10.567], [-0.008, 1.919, -10.492], [0.035, 5.898, -10.395], [-3.943, 9.825, -10.328], [-3.967, 5.89, -10.091], [-5.874, 13.747, -9.122], [-9.773, 13.694, -9.099], [-5.958, 9.842, -9.041], [-1.929, 1.939, -9.03], [-1.904, 5.872, -8.928], [-2.041, 9.826, -8.854], [-9.8, 11.752, -7.681], [-5.914, 11.804, -7.672], [1.99, 3.885, -7.669], [-1.918, 3.889, -7.606], [-5.931, 7.909, -7.584], [-1.97, 7.831, -7.55], [-7.89, 7.859, -6.234], [-7.854, 11.769, -6.259], [0.021, 7.841, -6.225], [-3.951, 7.841, -6.217], [0.015, -0.006, -6.26], [0.038, 3.91, -6.24], [-7.841, 9.802, -4.852], [-7.841, 13.722, -4.852], [-3.921, 5.881, -4.852], [-3.921, 9.802, -4.852], [0.0, 1.96, -4.852], [0.0, 5.881, -4.852], [-5.881, 5.881, -3.465], [-5.881, 9.802, -3.465], [1.96, 5.881, -3.465], [-1.96, 5.881, -3.465], [-9.802, 9.802, -3.465], [1.96, 1.96, -3.465], [-5.881, 7.841, -2.079], [-5.881, 11.762, -2.079], [-1.96, 3.921, -2.079], [-1.96, 7.841, -2.079], [-9.802, 11.762, -2.079], [1.96, 3.921, -2.079], [0.0, 7.841, -0.693], [-3.921, 7.841, -0.693], [0.0, 0.0, -0.693], [0.0, 3.921, -0.693], [-3.921, 11.762, -0.693], [-7.841, 11.762, -0.693], [-3.921, 5.881, 0.693], [-3.921, 9.802, 0.693], [0.0, 1.96, 0.693], [0.0, 5.881, 0.693], [-7.841, 9.802, 0.693], [-7.841, 13.722, 0.693], [1.96, 5.881, 2.079], [-1.96, 5.881, 2.079], [-9.802, 9.802, 2.079], [1.96, 1.96, 2.079], [-5.881, 5.881, 2.079], [-5.881, 9.802, 2.079], [-1.96, 3.921, 3.465], [-1.96, 7.841, 3.465], [-9.802, 11.762, 3.465], [1.96, 3.921, 3.465], [-5.881, 7.841, 3.465], [-5.881, 11.762, 3.465], [0.0, 0.0, 4.852], [0.0, 3.921, 4.852], [-3.921, 11.762, 4.852], [-7.841, 11.762, 4.852], [0.0, 7.841, 4.852], [-3.921, 7.841, 4.852], [0.143, 1.958, 6.192], [0.021, 5.899, 6.246], [-7.824, 9.792, 6.18], [-7.91, 13.675, 6.323], [-3.939, 5.879, 6.274], [-3.948, 9.82, 6.264], [-1.816, 1.983, 7.467], [-9.744, 9.883, 7.546], [-1.938, 5.939, 7.656], [-5.916, 5.99, 7.694], [-5.949, 9.671, 7.646], [-9.874, 13.371, 7.896], [-2.502, 7.921, 8.904], [2.32, 3.971, 8.87], [-1.553, 3.899, 8.912], [-5.822, 11.742, 8.834], [-7.96, 12.362, 9.807], [-5.821, 7.875, 9.323], [-6.637, 15.109, 9.681], [0.619, 7.126, 10.29], [0.42, 4.658, 10.335], [-4.128, 11.029, 10.377], [-1.141, 8.612, 10.842], [-0.401, 1.111, 10.856], [-9.649, 13.99, 11.182], [-3.776, 8.21, 11.26], [-8.77, 11.078, 11.708], [-2.91, 5.509, 11.714], [-6.838, 9.089, 11.964], [-6.208, 12.592, 12.1], [-1.063, 3.33, 12.092], [-0.434, 6.561, 12.59], [1.709, 4.604, 12.724], [-4.206, 10.54, 12.712], [-7.302, 15.521, 13.064], [-1.547, 9.736, 13.222], [-8.608, 12.945, 13.67], [-2.854, 7.154, 13.839], [-8.961, 10.279, 14.113], [0.795, 2.414, 14.074], [-5.062, 8.409, 14.093], [-3.086, 4.539, 14.175], [-6.299, 10.699, 14.351], [-0.402, 4.658, 14.537], [2.118, 6.026, 15.087], [-3.714, 11.928, 15.056], [2.96, 3.324, 15.447], [-2.941, 9.238, 15.569], [-6.81, 13.006, 15.861], [-0.942, 7.133, 15.884], [-4.286, 6.565, 16.203], [-10.108, 12.405, 16.088], [-2.169, 4.516, 16.574], [-8.051, 10.429, 16.515], [0.564, 3.675, 16.941], [-5.396, 9.643, 16.958], [3.185, 5.042, 17.562], [-2.746, 10.984, 17.59], [0.867, 6.283, 17.9], [-4.995, 12.222, 17.902], [-3.039, 8.336, 17.949], [-8.848, 14.117, 17.876], [-6.204, 14.481, 18.246], [-0.352, 8.581, 18.274], [-1.727, 5.975, 18.894], [-7.523, 11.801, 18.943], [-0.92, 3.263, 19.258], [-6.806, 9.139, 19.381], [-10.616, 12.935, 19.666], [-4.806, 7.05, 19.683], [-4.211, 10.395, 19.93], [1.698, 4.492, 19.914], [-2.118, 8.373, 20.337], [-7.96, 14.29, 20.266], [0.582, 7.56, 20.773], [-5.32, 13.458, 20.86]]}}, {"contact_face": "(110)", "contact_strains_percent": [1.8, 0.6], "area_angstrom2": 92.2, "formula": "Ga40Ge48Hf35Si52", "electron_barrier_eV": 0.34, "hole_barrier_eV": 0.7, "interface_energy_J_per_m2": 0.93, "rough_electron_barriers_at_the_semiconductors_upper_and_lower_faces_from_the_field_in_its_middle_eV": [0.24, 0.43], "depth_of_the_deepest_atom_whose_bonding_differs_from_the_bulks_angstrom": 4.2, "k_mesh": [6, 2, 1], "largest_force_eV_per_angstrom": 0.065, "relaxation_settled": true, "thickest_mixed_layer_angstrom": 1.3, "contact_atoms": 75, "contact_atoms_over_3.6_angstrom_from_the_semiconductors": 48, "structure_from_the_learned_potential": {"lattice_angstrom": [[-3.921, 3.921, 0.0], [-11.762, -11.762, 0.0], [3.503, 3.558, 37.55]], "species": ["Ga", "Ga", "Ga", "Ga", "Ga", "Ga", "Ga", "Ga", "Hf", "Hf", "Hf", "Ga", "Ga", "Hf", "Hf", "Hf", "Ga", "Ga", "Hf", "Hf", "Si", "Si", "Si", "Si", "Si", "Hf", "Ge", "Ge", "Ge", "Ge", "Ge", "Ge", "Si", "Si", "Si", "Si", "Si", "Si", "Ge", "Ge", "Ge", "Ge", "Ge", "Ge", "Si", "Si", "Si", "Si", "Si", "Si", "Ge", "Ge", "Ge", "Ge", "Ge", "Ge", "Si", "Si", "Si", "Si", "Si", "Si", "Ge", "Ge", "Ge", "Ge", "Ge", "Ge", "Si", "Si", "Si", "Si", "Si", "Si", "Ge", "Ge", "Ge", "Ge", "Ge", "Ge", "Si", "Si", "Si", "Si", "Si", "Si", "Ge", "Ge", "Ge", "Ge", "Ge", "Ge", "Si", "Si", "Si", "Si", "Si", "Si", "Ge", "Ge", "Ge", "Ge", "Ge", "Ge", "Si", "Si", "Si", "Si", "Si", "Si", "Ge", "Ge", "Ge", "Ge", "Ge", "Ge", "Hf", "Hf", "Si", "Si", "Si", "Si", "Si", "Hf", "Hf", "Ga", "Ga", "Hf", "Hf", "Hf", "Ga", "Ga", "Hf", "Hf", "Hf", "Ga", "Ga", "Ga", "Ga", "Ga", "Ga", "Ga", "Ga", "Hf", "Hf", "Ga", "Ga", "Hf", "Hf", "Hf", "Hf", "Ga", "Ga", "Hf", "Hf", "Ga", "Ga", "Ga", "Ga", "Ga", "Ga", "Ga", "Ga", "Hf", "Hf", "Ga", "Ga", "Hf", "Hf", "Hf", "Hf", "Ga", "Ga", "Hf", "Hf"], "cartesian_positions_angstrom": [[-10.239, -2.42, -16.025], [-4.261, 3.559, -15.859], [-7.518, -2.661, -15.745], [-5.57, 1.344, -15.674], [-13.301, -8.65, -15.586], [-11.505, -4.646, -15.559], [-7.8, 0.052, -15.392], [-13.738, -6.01, -15.317], [-5.155, -1.283, -14.774], [-10.968, -7.236, -14.708], [-6.227, -4.381, -13.988], [-2.388, -0.373, -13.956], [-8.255, -6.466, -13.897], [-9.484, -3.857, -13.733], [-12.117, -10.21, -13.573], [-3.852, 2.001, -13.436], [-7.583, -1.772, -13.31], [-13.673, -7.807, -13.097], [-2.974, -2.935, -12.946], [-12.887, -5.114, -12.855], [-4.456, -0.458, -12.326], [-11.362, -7.681, -12.08], [-11.051, -3.639, -11.665], [-7.543, -3.989, -11.609], [-4.907, -4.165, -11.603], [-1.922, -0.003, -11.21], [-11.704, -9.815, -10.743], [-3.89, 2.041, -10.678], [-4.047, -2.039, -10.456], [-11.692, -5.834, -10.435], [-7.934, -2.037, -10.241], [-7.769, -5.862, -10.162], [-13.689, -9.74, -9.197], [-9.835, -9.833, -9.173], [-5.86, 1.966, -9.164], [-9.809, -5.899, -8.97], [-5.917, -1.894, -8.98], [-9.796, -2.011, -8.767], [-1.935, 0.043, -7.73], [-13.726, -7.836, -7.71], [-9.839, -7.915, -7.676], [-5.852, 0.074, -7.637], [-5.857, -3.869, -7.564], [-9.821, -3.999, -7.501], [-11.783, -7.85, -6.268], [-7.903, -7.862, -6.225], [-7.827, -3.925, -6.2], [-3.889, -3.898, -6.226], [-3.878, 0.02, -6.274], [-11.758, -11.762, -6.287], [-11.762, -5.881, -4.852], [-7.841, -5.881, -4.852], [-7.841, -1.96, -4.852], [-3.921, -1.96, -4.852], [-3.921, 1.96, -4.852], [-11.762, -9.802, -4.852], [-9.802, -9.802, -3.465], [-9.802, -5.881, -3.465], [-5.881, -5.881, -3.465], [-5.881, -1.96, -3.465], [-1.96, -1.96, -3.465], [-1.96, 1.96, -3.465], [-9.802, -7.841, -2.079], [-9.802, -3.921, -2.079], [-5.881, -3.921, -2.079], [-5.881, 0.0, -2.079], [-1.96, 0.0, -2.079], [-13.722, -7.841, -2.079], [-11.762, -7.841, -0.693], [-7.841, -7.841, -0.693], [-7.841, -3.921, -0.693], [-3.921, -3.921, -0.693], [-3.921, 0.0, -0.693], [-11.762, -11.762, -0.693], [-11.762, -5.881, 0.693], [-7.841, -5.881, 0.693], [-7.841, -1.96, 0.693], [-3.921, -1.96, 0.693], [-3.921, 1.96, 0.693], [-11.762, -9.802, 0.693], [-9.802, -9.802, 2.079], [-9.802, -5.881, 2.079], [-5.881, -5.881, 2.079], [-5.881, -1.96, 2.079], [-1.96, -1.96, 2.079], [-13.722, -9.802, 2.079], [-9.802, -7.841, 3.465], [-9.802, -3.921, 3.465], [-5.881, -3.921, 3.465], [-5.881, 0.0, 3.465], [-1.96, 0.0, 3.465], [-13.722, -7.841, 3.465], [-11.762, -7.841, 4.852], [-7.841, -7.841, 4.852], [-7.841, -3.921, 4.852], [-3.921, -3.921, 4.852], [-3.921, 0.0, 4.852], [-11.762, -11.762, 4.852], [-11.734, -5.885, 6.238], [-7.826, -5.906, 6.257], [-7.814, -1.96, 6.284], [-3.945, -1.959, 6.28], [-3.974, 1.95, 6.204], [-11.744, -9.772, 6.194], [-13.738, -9.745, 7.47], [-13.719, -5.909, 7.623], [-9.794, -2.049, 7.651], [-1.973, -1.907, 7.678], [-9.786, -5.977, 7.686], [-5.876, -1.92, 7.784], [-1.452, 0.242, 8.91], [-14.111, -7.957, 8.965], [-5.985, -4.013, 9.04], [-9.746, -4.021, 9.124], [-9.903, -7.906, 9.179], [-5.689, 0.127, 9.195], [-11.908, -6.071, 9.609], [-3.352, -1.192, 10.136], [-7.86, -7.318, 10.414], [-3.934, -3.808, 10.412], [-12.453, -8.947, 10.574], [-7.905, -4.096, 10.729], [-2.732, 1.43, 10.904], [-11.731, -11.624, 11.25], [-9.638, -1.857, 11.375], [-6.732, -1.634, 11.65], [-12.872, -6.89, 11.961], [-5.066, 0.864, 12.067], [-10.259, -8.281, 12.029], [-10.692, -5.011, 12.252], [-2.476, -0.436, 12.646], [-8.246, -6.357, 12.698], [-4.37, -2.515, 12.719], [-13.352, -9.45, 13.255], [-7.512, -3.671, 13.328], [-10.755, -10.679, 13.834], [-8.841, -1.036, 13.899], [-4.168, 2.701, 14.167], [-6.246, -1.169, 14.233], [-11.854, -7.214, 14.212], [-10.089, -3.222, 14.319], [-12.36, -4.502, 14.474], [-6.346, 1.471, 14.634], [-3.769, 0.09, 15.168], [-9.609, -5.814, 15.2], [-1.066, 0.913, 15.633], [-6.939, -4.99, 15.718], [-10.749, -8.885, 16.051], [-4.897, -2.982, 15.99], [-8.221, -2.419, 16.319], [-14.077, -8.284, 16.233], [-6.226, -0.322, 16.654], [-12.107, -6.218, 16.605], [-5.372, 2.4, 17.086], [-11.313, -3.545, 17.103], [-2.84, 1.083, 17.685], [-8.739, -4.809, 17.74], [-6.052, -5.139, 18.093], [-11.87, -10.937, 18.013], [-4.058, -1.193, 18.034], [-9.966, -7.051, 18.066], [-12.223, -8.252, 18.405], [-6.324, -2.413, 18.418], [-7.643, 0.138, 19.035], [-13.485, -5.683, 19.072], [-4.936, 0.947, 19.446], [-10.79, -4.927, 19.562], [-14.624, -8.783, 19.805], [-8.716, -2.941, 19.868], [-8.14, -6.272, 20.091], [-2.252, -0.381, 20.066], [-6.151, -4.218, 20.467], [-12.05, -10.048, 20.403], [-5.362, -1.501, 20.948], [-11.218, -7.392, 20.99]]}, "structure_relaxed_in_r2scan": {"lattice_angstrom": [[-3.921, 3.921, 0.0], [-11.762, -11.762, 0.0], [3.544, 3.588, 37.437]], "species": ["Ga", "Ga", "Ga", "Ga", "Ga", "Ga", "Ga", "Ga", "Hf", "Hf", "Hf", "Ga", "Ga", "Hf", "Hf", "Hf", "Ga", "Ga", "Hf", "Hf", "Si", "Si", "Si", "Si", "Si", "Hf", "Ge", "Ge", "Ge", "Ge", "Ge", "Ge", "Si", "Si", "Si", "Si", "Si", "Si", "Ge", "Ge", "Ge", "Ge", "Ge", "Ge", "Si", "Si", "Si", "Si", "Si", "Si", "Ge", "Ge", "Ge", "Ge", "Ge", "Ge", "Si", "Si", "Si", "Si", "Si", "Si", "Ge", "Ge", "Ge", "Ge", "Ge", "Ge", "Si", "Si", "Si", "Si", "Si", "Si", "Ge", "Ge", "Ge", "Ge", "Ge", "Ge", "Si", "Si", "Si", "Si", "Si", "Si", "Ge", "Ge", "Ge", "Ge", "Ge", "Ge", "Si", "Si", "Si", "Si", "Si", "Si", "Ge", "Ge", "Ge", "Ge", "Ge", "Ge", "Si", "Si", "Si", "Si", "Si", "Si", "Ge", "Ge", "Ge", "Ge", "Ge", "Ge", "Hf", "Hf", "Si", "Si", "Si", "Si", "Si", "Hf", "Hf", "Ga", "Ga", "Hf", "Hf", "Hf", "Ga", "Ga", "Hf", "Hf", "Hf", "Ga", "Ga", "Ga", "Ga", "Ga", "Ga", "Ga", "Ga", "Hf", "Hf", "Ga", "Ga", "Hf", "Hf", "Hf", "Hf", "Ga", "Ga", "Hf", "Hf", "Ga", "Ga", "Ga", "Ga", "Ga", "Ga", "Ga", "Ga", "Hf", "Hf", "Ga", "Ga", "Hf", "Hf", "Hf", "Hf", "Ga", "Ga", "Hf", "Hf"], "cartesian_positions_angstrom": [[-10.234, -2.46, -16.004], [-4.238, 3.559, -15.785], [-7.549, -2.631, -15.744], [-5.627, 1.385, -15.617], [-13.334, -8.689, -15.524], [-11.497, -4.691, -15.56], [-7.831, 0.051, -15.358], [-13.73, -6.063, -15.302], [-5.181, -1.267, -14.72], [-10.998, -7.275, -14.675], [-6.3, -4.406, -14.041], [-2.358, -0.405, -13.929], [-8.283, -6.531, -13.911], [-9.462, -3.906, -13.734], [-12.104, -10.202, -13.493], [-3.816, 2.003, -13.359], [-7.568, -1.772, -13.328], [-13.661, -7.788, -13.046], [-2.954, -2.993, -12.886], [-12.919, -5.112, -12.823], [-4.32, -0.479, -12.326], [-11.395, -7.706, -12.046], [-11.011, -3.653, -11.666], [-7.507, -4.023, -11.608], [-4.96, -4.279, -11.67], [-1.923, -0.018, -11.157], [-11.73, -9.816, -10.69], [-3.811, 2.226, -10.603], [-4.004, -2.056, -10.462], [-11.706, -5.855, -10.43], [-7.945, -2.07, -10.246], [-7.792, -5.896, -10.17], [-13.707, -9.727, -9.109], [-9.846, -9.819, -9.142], [-5.825, 1.967, -9.107], [-9.824, -5.896, -8.958], [-5.91, -1.918, -9.007], [-9.81, -2.033, -8.772], [-1.955, 0.031, -7.702], [-13.721, -7.811, -7.666], [-9.837, -7.903, -7.657], [-5.859, 0.037, -7.645], [-5.863, -3.882, -7.586], [-9.822, -4.0, -7.49], [-11.775, -7.843, -6.249], [-7.897, -7.86, -6.215], [-7.824, -3.929, -6.202], [-3.898, -3.901, -6.234], [-3.897, 0.016, -6.264], [-11.763, -11.76, -6.274], [-11.762, -5.881, -4.852], [-7.841, -5.881, -4.852], [-7.841, -1.96, -4.852], [-3.921, -1.96, -4.852], [-3.921, 1.96, -4.852], [-11.762, -9.802, -4.852], [-9.802, -9.802, -3.465], [-9.802, -5.881, -3.465], [-5.881, -5.881, -3.465], [-5.881, -1.96, -3.465], [-1.96, -1.96, -3.465], [-1.96, 1.96, -3.465], [-9.802, -7.841, -2.079], [-9.802, -3.921, -2.079], [-5.881, -3.921, -2.079], [-5.881, 0.0, -2.079], [-1.96, 0.0, -2.079], [-13.722, -7.841, -2.079], [-11.762, -7.841, -0.693], [-7.841, -7.841, -0.693], [-7.841, -3.921, -0.693], [-3.921, -3.921, -0.693], [-3.921, 0.0, -0.693], [-11.762, -11.762, -0.693], [-11.762, -5.881, 0.693], [-7.841, -5.881, 0.693], [-7.841, -1.96, 0.693], [-3.921, -1.96, 0.693], [-3.921, 1.96, 0.693], [-11.762, -9.802, 0.693], [-9.802, -9.802, 2.079], [-9.802, -5.881, 2.079], [-5.881, -5.881, 2.079], [-5.881, -1.96, 2.079], [-1.96, -1.96, 2.079], [-13.722, -9.802, 2.079], [-9.802, -7.841, 3.465], [-9.802, -3.921, 3.465], [-5.881, -3.921, 3.465], [-5.881, 0.0, 3.465], [-1.96, 0.0, 3.465], [-13.722, -7.841, 3.465], [-11.762, -7.841, 4.852], [-7.841, -7.841, 4.852], [-7.841, -3.921, 4.852], [-3.921, -3.921, 4.852], [-3.921, 0.0, 4.852], [-11.762, -11.762, 4.852], [-11.758, -5.882, 6.245], [-7.822, -5.902, 6.243], [-7.841, -1.964, 6.284], [-3.949, -1.957, 6.285], [-3.963, 1.952, 6.215], [-11.76, -9.773, 6.188], [-13.731, -9.754, 7.488], [-13.743, -5.917, 7.614], [-9.819, -2.026, 7.673], [-1.972, -1.91, 7.664], [-9.78, -5.945, 7.64], [-5.898, -1.905, 7.76], [-1.419, 0.238, 8.931], [-14.046, -7.979, 8.993], [-6.028, -3.986, 9.065], [-9.79, -4.015, 9.169], [-9.908, -7.869, 9.15], [-5.711, 0.132, 9.194], [-11.894, -5.992, 9.601], [-3.355, -1.224, 10.118], [-7.941, -7.202, 10.452], [-3.948, -3.812, 10.43], [-12.373, -8.986, 10.553], [-7.958, -4.147, 10.765], [-2.693, 1.395, 10.873], [-11.685, -11.652, 11.257], [-9.648, -1.818, 11.348], [-6.744, -1.684, 11.587], [-12.856, -6.935, 11.91], [-5.051, 0.832, 12.032], [-10.202, -8.281, 12.043], [-10.635, -5.001, 12.186], [-2.444, -0.464, 12.632], [-8.192, -6.356, 12.763], [-4.398, -2.514, 12.712], [-13.333, -9.466, 13.242], [-7.514, -3.678, 13.324], [-10.674, -10.64, 13.83], [-8.838, -1.042, 13.892], [-4.172, 2.747, 14.104], [-6.267, -1.172, 14.234], [-11.835, -7.214, 14.169], [-10.107, -3.223, 14.345], [-12.372, -4.547, 14.433], [-6.341, 1.462, 14.582], [-3.734, 0.1, 15.092], [-9.613, -5.824, 15.162], [-1.057, 0.901, 15.592], [-6.946, -5.002, 15.687], [-10.736, -8.872, 16.019], [-4.879, -2.991, 15.941], [-8.215, -2.423, 16.317], [-14.067, -8.274, 16.188], [-6.173, -0.304, 16.636], [-12.082, -6.213, 16.585], [-5.34, 2.412, 17.022], [-11.307, -3.556, 17.082], [-2.808, 1.11, 17.642], [-8.719, -4.82, 17.696], [-6.075, -5.108, 18.056], [-11.863, -10.919, 17.974], [-4.025, -1.198, 17.971], [-9.968, -7.041, 18.029], [-12.222, -8.265, 18.352], [-6.304, -2.406, 18.365], [-7.633, 0.131, 18.974], [-13.458, -5.669, 19.022], [-4.931, 0.922, 19.34], [-10.79, -4.937, 19.513], [-14.608, -8.768, 19.74], [-8.685, -2.938, 19.769], [-8.127, -6.273, 20.044], [-2.243, -0.371, 19.994], [-6.111, -4.202, 20.425], [-12.036, -10.013, 20.356], [-5.298, -1.504, 20.881], [-11.204, -7.38, 20.96]]}}, {"contact_face": "(111)", "contact_strains_percent": [2.4, -3.9], "area_angstrom2": 76.9, "formula": "Ga39Ge44Hf32Si39", "electron_barrier_eV": 0.73, "hole_barrier_eV": 0.3, "interface_energy_J_per_m2": 0.78, "rough_electron_barriers_at_the_semiconductors_upper_and_lower_faces_from_the_field_in_its_middle_eV": [0.48, 0.99], "k_mesh": [6, 2, 1], "largest_force_eV_per_angstrom": 0.108, "relaxation_settled": true, "thickest_mixed_layer_angstrom": 2.2, "contact_atoms": 71, "contact_atoms_over_3.6_angstrom_from_the_semiconductors": 49, "structure_from_the_learned_potential": {"lattice_angstrom": [[3.921, 3.921, 0.0], [-11.762, 7.841, 0.0], [1.943, 0.229, 38.78]], "species": ["Ga", "Ga", "Hf", "Hf", "Ga", "Ga", "Ga", "Ga", "Hf", "Hf", "Ga", "Ga", "Hf", "Hf", "Ge", "Hf", "Hf", "Ga", "Ge", "Ge", "Ge", "Ge", "Hf", "Si", "Si", "Si", "Si", "Si", "Ge", "Ge", "Ge", "Ge", "Ge", "Si", "Si", "Si", "Si", "Si", "Ge", "Ge", "Ge", "Ge", "Ge", "Si", "Si", "Si", "Si", "Si", "Ge", "Ge", "Ge", "Ge", "Ge", "Si", "Si", "Si", "Si", "Si", "Ge", "Ge", "Ge", "Ge", "Ge", "Si", "Si", "Si", "Si", "Si", "Ge", "Ge", "Ge", "Ge", "Ge", "Si", "Si", "Si", "Si", "Si", "Ge", "Ge", "Ge", "Ge", "Ge", "Si", "Si", "Si", "Si", "Si", "Ge", "Ge", "Ge", "Ge", "Ge", "Si", "Si", "Si", "Ge", "Hf", "Ge", "Si", "Ge", "Ge", "Hf", "Hf", "Ga", "Ga", "Hf", "Hf", "Ga", "Hf", "Ga", "Hf", "Ga", "Ga", "Ga", "Ga", "Hf", "Hf", "Ga", "Ga", "Ga", "Ga", "Hf", "Hf", "Ga", "Ga", "Hf", "Hf", "Hf", "Hf", "Ga", "Ga", "Ga", "Ga", "Ga", "Ga", "Hf", "Hf", "Ga", "Ga", "Ga", "Ga", "Hf", "Hf", "Ga", "Ga", "Hf", "Hf", "Hf", "Hf", "Ga", "Ga", "Ga", "Ga"], "cartesian_positions_angstrom": [[-3.356, 5.466, -14.552], [-7.202, 11.269, -14.518], [-8.662, 8.832, -14.446], [-0.856, 6.837, -14.253], [-8.257, 6.114, -14.203], [-0.353, 4.119, -14.082], [-6.017, 7.905, -14.11], [-2.141, 2.003, -13.967], [-3.585, 7.724, -12.797], [0.362, 1.728, -12.764], [-5.071, 5.209, -12.562], [2.726, 3.256, -12.487], [-2.398, 4.431, -12.115], [-6.282, 10.028, -12.022], [-9.005, 8.616, -11.787], [-6.896, 6.959, -11.66], [0.818, 4.994, -11.39], [-1.068, 6.895, -11.442], [-0.946, 2.78, -10.511], [-4.2, 8.806, -10.38], [-3.976, 6.122, -10.382], [-0.335, 0.173, -10.229], [1.602, 2.187, -9.72], [-7.763, 8.698, -9.794], [-1.108, 5.851, -9.126], [-6.055, 5.941, -9.115], [-5.878, 9.752, -8.96], [1.379, 5.798, -8.742], [-9.776, 7.975, -7.772], [-1.877, 7.829, -7.78], [-1.946, 3.988, -7.664], [-5.903, 7.775, -7.531], [1.956, 3.785, -7.534], [0.035, 0.003, -6.253], [-3.848, 7.808, -6.288], [-7.901, 7.84, -6.232], [-0.022, 3.901, -6.216], [-3.912, 3.978, -6.272], [0.0, 1.96, -4.852], [-7.841, 5.881, -4.852], [-7.841, 9.802, -4.852], [0.0, 5.881, -4.852], [-3.921, 5.881, -4.852], [-5.881, 9.802, -3.465], [-1.96, 5.881, -3.465], [-5.881, 5.881, -3.465], [1.96, 1.96, -3.465], [-1.96, 1.96, -3.465], [-9.802, 7.841, -2.079], [-5.881, 3.921, -2.079], [-5.881, 7.841, -2.079], [1.96, 3.921, -2.079], [-1.96, 3.921, -2.079], [-3.921, 7.841, -0.693], [0.0, 3.921, -0.693], [-3.921, 3.921, -0.693], [-7.841, 7.841, -0.693], [0.0, 0.0, -0.693], [-7.841, 5.881, 0.693], [0.0, 5.881, 0.693], [-3.921, 5.881, 0.693], [-7.841, 9.802, 0.693], [0.0, 1.96, 0.693], [-1.96, 5.881, 2.079], [1.96, 1.96, 2.079], [-1.96, 1.96, 2.079], [-5.881, 5.881, 2.079], [-5.881, 9.802, 2.079], [-5.881, 3.921, 3.465], [1.96, 3.921, 3.465], [-1.96, 3.921, 3.465], [-5.881, 7.841, 3.465], [-9.802, 7.841, 3.465], [0.0, 3.921, 4.852], [-7.841, 7.841, 4.852], [0.0, 0.0, 4.852], [-3.921, 3.921, 4.852], [-3.921, 7.841, 4.852], [-0.002, 5.876, 6.135], [-7.777, 9.782, 6.277], [0.045, 1.949, 6.258], [-3.985, 5.9, 6.29], [-7.858, 5.895, 6.267], [-2.006, 1.938, 7.513], [-1.904, 5.95, 7.523], [-9.725, 9.768, 7.682], [-5.839, 9.732, 7.75], [-5.991, 5.886, 7.759], [-2.005, 3.937, 8.75], [1.842, 3.965, 8.976], [-1.939, 7.789, 9.071], [-9.952, 7.783, 9.103], [-5.75, 7.811, 9.28], [-3.843, 4.584, 10.173], [-0.171, 3.506, 10.198], [-3.718, 6.994, 10.522], [-0.282, 0.331, 10.632], [-9.65, 9.604, 11.155], [-7.023, 8.826, 11.234], [-8.858, 6.971, 11.326], [-1.005, 5.295, 11.563], [-2.996, 2.863, 11.609], [-4.574, 8.59, 12.588], [-0.569, 2.706, 12.716], [-5.944, 6.17, 12.758], [1.904, 4.173, 12.898], [-3.285, 5.241, 13.038], [-7.206, 11.031, 13.042], [-1.978, 7.662, 13.324], [-7.886, 7.812, 13.74], [1.736, 1.708, 13.844], [0.033, 5.861, 14.003], [-5.854, 9.38, 14.855], [-1.888, 3.622, 14.991], [-7.163, 5.473, 15.205], [0.678, 3.541, 15.341], [-4.762, 6.958, 15.467], [-0.795, 1.073, 15.517], [-4.288, 4.258, 15.618], [-8.155, 10.104, 15.666], [-2.141, 6.12, 15.716], [-9.916, 7.916, 15.782], [-7.444, 7.76, 17.081], [0.352, 5.821, 17.114], [-4.944, 9.194, 17.369], [-1.001, 3.282, 17.458], [-6.278, 4.276, 17.61], [1.579, 2.277, 17.644], [-6.974, 10.84, 18.244], [-3.027, 4.966, 18.205], [-1.26, 0.829, 18.254], [-5.138, 6.73, 18.207], [-8.837, 8.442, 19.353], [-1.007, 6.495, 19.38], [-6.264, 8.549, 19.725], [-2.348, 2.676, 19.77], [0.153, 4.071, 19.994], [-7.677, 6.027, 19.927], [-3.308, 7.218, 20.121], [0.61, 1.344, 20.168], [2.78, 3.115, 20.278], [-5.035, 5.089, 20.217], [-6.493, 10.758, 21.545], [-2.562, 4.894, 21.563], [-7.938, 8.274, 21.836], [-0.058, 6.315, 21.903], [-5.331, 7.273, 22.06], [-1.409, 1.414, 22.142], [1.825, 2.069, 22.776], [-6.02, 4.046, 22.665], [-0.266, 3.862, 22.747], [-8.109, 5.81, 22.629], [-7.857, 11.482, 23.78], [-3.997, 5.558, 23.771]]}, "structure_relaxed_in_r2scan": {"lattice_angstrom": [[3.921, 3.921, 0.0], [-11.762, 7.841, 0.0], [1.963, 0.3, 38.862]], "species": ["Ga", "Ga", "Hf", "Hf", "Ga", "Ga", "Ga", "Ga", "Hf", "Hf", "Ga", "Ga", "Hf", "Hf", "Ge", "Hf", "Hf", "Ga", "Ge", "Ge", "Ge", "Ge", "Hf", "Si", "Si", "Si", "Si", "Si", "Ge", "Ge", "Ge", "Ge", "Ge", "Si", "Si", "Si", "Si", "Si", "Ge", "Ge", "Ge", "Ge", "Ge", "Si", "Si", "Si", "Si", "Si", "Ge", "Ge", "Ge", "Ge", "Ge", "Si", "Si", "Si", "Si", "Si", "Ge", "Ge", "Ge", "Ge", "Ge", "Si", "Si", "Si", "Si", "Si", "Ge", "Ge", "Ge", "Ge", "Ge", "Si", "Si", "Si", "Si", "Si", "Ge", "Ge", "Ge", "Ge", "Ge", "Si", "Si", "Si", "Si", "Si", "Ge", "Ge", "Ge", "Ge", "Ge", "Si", "Si", "Si", "Ge", "Hf", "Ge", "Si", "Ge", "Ge", "Hf", "Hf", "Ga", "Ga", "Hf", "Hf", "Ga", "Hf", "Ga", "Hf", "Ga", "Ga", "Ga", "Ga", "Hf", "Hf", "Ga", "Ga", "Ga", "Ga", "Hf", "Hf", "Ga", "Ga", "Hf", "Hf", "Hf", "Hf", "Ga", "Ga", "Ga", "Ga", "Ga", "Ga", "Hf", "Hf", "Ga", "Ga", "Ga", "Ga", "Hf", "Hf", "Ga", "Ga", "Hf", "Hf", "Hf", "Hf", "Ga", "Ga", "Ga", "Ga"], "cartesian_positions_angstrom": [[-3.345, 5.458, -14.579], [-7.257, 11.305, -14.671], [-8.666, 8.846, -14.465], [-0.876, 6.864, -14.306], [-8.228, 6.128, -14.276], [-0.436, 4.138, -14.105], [-6.034, 7.863, -14.177], [-2.185, 2.0, -14.011], [-3.6, 7.782, -12.794], [0.3, 1.723, -12.818], [-5.118, 5.286, -12.588], [2.612, 3.263, -12.606], [-2.405, 4.534, -12.097], [-6.335, 10.086, -12.311], [-9.116, 8.595, -11.814], [-6.954, 7.009, -11.638], [0.821, 5.006, -11.389], [-1.036, 6.973, -11.515], [-0.923, 2.823, -10.538], [-4.386, 8.892, -10.451], [-3.979, 6.25, -10.391], [-0.291, 0.003, -10.37], [1.524, 2.059, -9.633], [-7.634, 9.289, -10.034], [-1.11, 5.827, -9.191], [-6.044, 5.977, -9.134], [-5.802, 9.64, -8.674], [1.438, 5.849, -8.771], [-9.775, 7.944, -7.728], [-1.886, 7.831, -7.836], [-1.944, 4.016, -7.651], [-5.887, 7.656, -7.418], [1.952, 3.816, -7.581], [0.025, -0.002, -6.256], [-3.817, 7.799, -6.26], [-7.905, 7.832, -6.197], [0.0, 3.908, -6.214], [-3.926, 3.989, -6.278], [0.0, 1.96, -4.852], [-7.841, 5.881, -4.852], [-7.841, 9.802, -4.852], [0.0, 5.881, -4.852], [-3.921, 5.881, -4.852], [-5.881, 9.802, -3.465], [-1.96, 5.881, -3.465], [-5.881, 5.881, -3.465], [1.96, 1.96, -3.465], [-1.96, 1.96, -3.465], [-9.802, 7.841, -2.079], [-5.881, 3.921, -2.079], [-5.881, 7.841, -2.079], [1.96, 3.921, -2.079], [-1.96, 3.921, -2.079], [-3.921, 7.841, -0.693], [0.0, 3.921, -0.693], [-3.921, 3.921, -0.693], [-7.841, 7.841, -0.693], [0.0, 0.0, -0.693], [-7.841, 5.881, 0.693], [0.0, 5.881, 0.693], [-3.921, 5.881, 0.693], [-7.841, 9.802, 0.693], [0.0, 1.96, 0.693], [-1.96, 5.881, 2.079], [1.96, 1.96, 2.079], [-1.96, 1.96, 2.079], [-5.881, 5.881, 2.079], [-5.881, 9.802, 2.079], [-5.881, 3.921, 3.465], [1.96, 3.921, 3.465], [-1.96, 3.921, 3.465], [-5.881, 7.841, 3.465], [-9.802, 7.841, 3.465], [0.0, 3.921, 4.852], [-7.841, 7.841, 4.852], [0.0, 0.0, 4.852], [-3.921, 3.921, 4.852], [-3.921, 7.841, 4.852], [-0.002, 5.874, 6.119], [-7.788, 9.777, 6.27], [0.044, 1.941, 6.271], [-3.981, 5.902, 6.3], [-7.845, 5.898, 6.26], [-2.021, 1.943, 7.494], [-1.89, 5.95, 7.501], [-9.716, 9.766, 7.692], [-5.839, 9.712, 7.715], [-5.984, 5.879, 7.768], [-1.98, 3.938, 8.727], [1.832, 3.974, 8.979], [-1.894, 7.768, 9.07], [-9.959, 7.75, 9.087], [-5.696, 7.823, 9.278], [-3.801, 4.587, 10.154], [-0.178, 3.49, 10.191], [-3.667, 6.964, 10.505], [-0.274, 0.325, 10.632], [-9.658, 9.627, 11.093], [-7.042, 8.8, 11.172], [-8.919, 6.967, 11.268], [-1.004, 5.248, 11.58], [-2.995, 2.822, 11.584], [-4.584, 8.586, 12.551], [-0.568, 2.644, 12.672], [-5.949, 6.147, 12.796], [1.875, 4.127, 12.896], [-3.322, 5.223, 12.989], [-7.227, 11.004, 13.003], [-2.012, 7.63, 13.35], [-7.886, 7.8, 13.682], [1.738, 1.67, 13.802], [0.041, 5.854, 13.987], [-5.865, 9.369, 14.827], [-1.898, 3.615, 14.983], [-7.171, 5.466, 15.19], [0.683, 3.512, 15.311], [-4.77, 6.964, 15.442], [-0.811, 1.062, 15.488], [-4.313, 4.267, 15.592], [-8.179, 10.102, 15.635], [-2.162, 6.101, 15.708], [-9.932, 7.896, 15.763], [-7.457, 7.774, 17.074], [0.349, 5.851, 17.088], [-4.969, 9.212, 17.353], [-1.013, 3.298, 17.445], [-6.287, 4.306, 17.586], [1.569, 2.282, 17.629], [-6.98, 10.864, 18.245], [-3.028, 4.985, 18.222], [-1.268, 0.834, 18.216], [-5.142, 6.749, 18.194], [-8.843, 8.479, 19.354], [-1.005, 6.541, 19.362], [-6.249, 8.573, 19.727], [-2.327, 2.692, 19.772], [0.15, 4.114, 19.987], [-7.677, 6.074, 19.939], [-3.324, 7.267, 20.11], [0.573, 1.39, 20.157], [2.776, 3.145, 20.284], [-5.037, 5.113, 20.232], [-6.489, 10.821, 21.538], [-2.562, 4.956, 21.571], [-7.94, 8.358, 21.844], [-0.078, 6.382, 21.901], [-5.321, 7.336, 22.073], [-1.429, 1.476, 22.164], [1.791, 2.148, 22.783], [-6.017, 4.109, 22.695], [-0.282, 3.922, 22.74], [-8.102, 5.875, 22.649], [-7.894, 11.54, 23.761], [-3.969, 5.633, 23.768]]}}], "notes_on_the_results": {"notes": ["at hole barriers under 0.13 eV the Fermi level is inside r²SCAN's own valence band, whose holes may hold the barrier up", "in 2 of its 4 cells the two crystals have mixed, so the interface isn't abrupt: the barrier there is that of the mixed layer found, and not of the contact's own crystal and face, and the interface energy includes the heat of that reaction, as far as this thin cell and short search let it go", "the search could add or remove atoms at the chemical potentials given, as if from a reservoir, and the interface energy includes what that gained; had the two crystals been their only source, with pure elements left over, the same cells would give 1.34 J/m², or less if those elements reacted in turn"]}, "run_times": ["structure search with the learned potential PET-MAD, 6 runs (141 to 180 atoms): 640 to 1,379 s each on 16 vCPUs (AMD EPYC).", "r²SCAN relaxation in our DFT code, 4 runs (154 to 180 atoms): 357 to 890 s each on 16 vCPUs (AMD EPYC, Intel Xeon).", "r²SCAN single point in our DFT code (155 atoms): 1,126 s on 16 vCPUs (AMD EPYC).", "r²SCAN single point in our DFT code, 2 runs (175 to 180 atoms): 250 to 257 s each on 60 vCPUs (Intel Xeon).", "r²SCAN single point in our DFT code (154 atoms): 245 s on 16 vCPUs (AMD EPYC)."]}